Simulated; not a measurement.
{"material": "amorphous SiO₂/largely crystalline HfO₂ with an oxide layer of 75% Dy and 25% Ta", "family": "dipole layers between amorphous silica and largely crystalline hafnia", "design": {"dopant": "Dy", "codopant": "Ta", "share": 25}, "added_cations_1e14_per_cm2": {"Dy": 5.44, "Ta": 1.81}, "method": "Learned potentials made this structure. NEP89 quenched the two films, and PET-MAD relaxed them, and then, with every mass set to 25 u, melted the middle of the stack at 5000 K, held it at 3200 K for 4.5 ps, cooled it to 1400 K in 9 ps and then to 100 K, and relaxed it. r²SCAN in our DFT code at 500 eV (PAW, Γ point, dipole correction) then relaxed it for up to 12 steps, towards 0.12 eV/Å. Atoms tagged 0 stayed where the potentials put them, and those tagged 2 moved as one body. The undoped stacks' and crystalline oxides' values were calculated beforehand in our DFT code, with the same PAW files. A threshold shift is the vacuum step of a blank, which is the same stack with a layer of HfO₂, less this stack's. The learned potential is poor for open 4f shells, so it melted Y in place of Dy, and only the DFT relaxation tells the two apart. There Dy is trivalent, with its 4f electrons held in the core, so their levels are left out of the gap.", "check_against_measurements": "This method missed its check: for six elements, differences between mean shifts were 0.32 V off, where 0.25 was allowed and predicting no change gives 0.44. That supports a large change's direction, and not its size. The other quantities are unchecked. Measured with Dy alone, in other stacks: about −0.25 V from a 1 nm cap, of which an unknown share reached the interface (Van Elshocht et al., Journal of Vacuum Science and Technology B 27, 209, 2009).", "limits": "There is no silicon channel, gate metal or fixed charge, and the layer was put at the interface by hand. The potentials have no explicit long-range electrostatics. PET-MAD's energies favour large dipoles more than r²SCAN's do, so it probably exaggerates differences between layers. The slab's free faces can set its gap. The melt's height is fixed by an assumed volume for each oxide, which the added thickness mostly repeats.", "note": "This is one small glass. Its step scatters from glass to glass by 0.6 to 1.2 V, depending on the layer, so only the mean of many is a prediction. A state's shares are as our DFT code divides it among the atoms, and another division would give other shares.", "caution": "Some of these results are doubtful; see the notes after them.", "zero_of_the_shifts": "The blank only adds HfO₂ to HfO₂, which should shift nothing, yet its vacuum step lies 0.26 ± 0.05 V from that of the stack with no layer, for an unknown cause. So the zero of these shifts is unsure by about that much, and those from the blank were mostly more negative than the measured ones.", "threshold_shift_of_all_cells_V": {"mean": -0.302, "standard_error": 0.072, "cells": 127, "mean_from_the_stack_with_no_layer": -0.039}, "r2SCAN": {"vacuum_step_hafnia_less_silica_eV": -2.24, "slab_gap_eV": 3.646, "highest_filled_state_shares": {"Si": 0.03, "O": 0.95, "Hf": 0.01, "Dy": 0.01, "Ta": 0.0}, "lowest_empty_state_shares": {"Si": 0.0, "O": 0.44, "Hf": 0.56, "Dy": 0.0, "Ta": 0.0}, "threshold_shift_V": 0.7, "largest_force_left_eV_per_angstrom": 0.084, "dopants": {"Dy": {"effective_coordination_number": 4.91, "oxygen_bond_angstrom": 2.246, "share_of_its_oxygens_on_Si": 0.35, "share_of_its_oxygens_on_Hf": 0.65}, "Ta": {"effective_coordination_number": 4.83, "oxygen_bond_angstrom": 1.944, "share_of_its_oxygens_on_Si": 0.09, "share_of_its_oxygens_on_Hf": 0.82}}, "Si_O_Si_bridges": 42, "oxygens_on_one_Si": 12, "O_O_bonds": 0}, "structure_from_the_learned_potentials": {"cell_angstrom": [10.5, 10.5, 30.0], "elements": "Si O Si O O O O Si Si Si O Si Si O O O O O Si O O O Si Si O O Si O O Si Si O Si O O O O O Si O O Si O O O O O Si Si O O O O Si Si O O O O O O Si Si O O O O Si O Si O O O Hf Hf O Hf Hf O Hf Hf O O O O O O O O O Hf Hf Hf O O O O O O O Hf Hf Hf Hf O O O O Hf O O O Hf O O Hf O O O O O Hf O O O O O Hf O O O O Hf O Hf Hf Hf Hf O O O O O Hf O Dy O O Dy O O O O Dy O O O O O Dy O Ta Dy Dy Ta O", "tags": "1111100100001101100111010101011000010011100001010010110000011100101110112221112112112111112221111212111212121111121222121121221211121111121112211111111111111111111111", "positions_angstrom": [[7.193, 6.642, 10.324], [0.001, 0.876, 12.698], [1.248, 4.129, 10.833], [3.882, 9.63, 11.385], [7.393, 10.492, 10.371], [4.228, 0.771, 6.393], [3.615, 0.023, 8.747], [10.287, 6.69, 10.499], [8.544, 1.323, 6.508], [1.654, 8.799, 7.013], [7.317, 7.693, 6.49], [6.32, 3.353, 6.545], [10.144, 8.444, 12.688], [6.602, 5.501, 11.283], [10.498, 6.438, 8.934], [8.723, 6.77, 10.749], [7.015, 3.062, 10.596], [3.289, 8.769, 6.844], [4.272, 9.977, 7.362], [6.576, 8.06, 10.93], [0.321, 8.048, 11.248], [10.066, 7.016, 13.586], [1.027, 1.058, 6.224], [5.724, 2.74, 9.665], [3.034, 5.487, 8.41], [5.02, 1.515, 10.58], [7.544, 6.204, 7.132], [7.086, 6.308, 16.396], [8.376, 9.32, 8.373], [4.767, 0.386, 11.77], [6.994, 4.048, 11.919], [3.107, 3.1, 7.519], [0.102, 6.146, 7.354], [7.594, 2.522, 5.96], [7.888, 10.376, 6.093], [0.598, 2.855, 11.519], [9.104, 5.886, 6.825], [1.35, 9.315, 8.554], [0.363, 4.137, 15.442], [9.815, 0.554, 10.214], [0.385, 5.415, 11.257], [2.081, 4.222, 8.054], [1.308, 1.248, 7.83], [0.946, 4.78, 7.047], [2.177, 1.953, 5.446], [1.266, 5.01, 14.398], [8.712, 1.345, 8.153], [7.269, 9.411, 11.575], [7.343, 9.203, 7.093], [6.665, 4.953, 6.552], [4.119, 0.927, 13.219], [1.139, 9.95, 5.966], [5.874, 3.787, 13.124], [3.763, 5.251, 9.901], [8.544, 0.18, 9.277], [5.803, 9.532, 7.485], [6.145, 2.661, 8.023], [0.892, 7.412, 6.704], [7.179, 6.339, 8.711], [5.985, 3.738, 15.962], [1.203, 3.696, 9.281], [0.392, 1.271, 11.207], [2.012, 0.276, 8.941], [4.918, 3.121, 5.708], [2.787, 4.589, 11.085], [10.025, 1.533, 5.864], [1.77, 0.802, 10.447], [1.111, 6.638, 14.217], [4.806, 4.05, 9.673], [3.613, 2.255, 6.219], [4.283, 6.638, 10.424], [8.615, 9.046, 12.438], [1.969, 9.707, 22.705], [8.975, 8.035, 23.836], [0.236, 5.599, 22.227], [0.211, 6.353, 20.27], [8.948, 2.706, 21.684], [5.501, 7.647, 15.8], [8.984, 4.609, 22.733], [2.118, 2.341, 16.856], [5.527, 8.165, 20.134], [7.225, 6.79, 23.963], [5.495, 10.006, 19.128], [7.242, 3.723, 21.215], [5.473, 1.643, 23.41], [5.667, 4.661, 18.543], [7.235, 1.213, 21.45], [3.424, 3.766, 17.805], [3.645, 6.281, 20.253], [5.464, 7.256, 18.328], [3.716, 0.308, 23.242], [7.217, 0.307, 23.254], [5.472, 8.044, 23.829], [3.733, 1.128, 21.41], [2.335, 7.203, 18.202], [5.945, 0.881, 15.447], [3.872, 1.214, 17.492], [3.727, 9.23, 24.546], [8.768, 1.306, 15.059], [8.975, 1.639, 23.426], [0.18, 0.515, 19.353], [0.165, 0.567, 14.622], [3.65, 0.42, 19.448], [3.736, 5.602, 22.226], [1.948, 9.912, 18.624], [1.974, 1.643, 23.408], [7.25, 6.402, 20.206], [1.964, 7.136, 22.029], [3.832, 5.723, 18.228], [3.72, 3.684, 21.22], [9.08, 1.996, 19.744], [5.437, 2.036, 19.635], [2.009, 2.667, 21.604], [5.486, 4.616, 22.723], [9.881, 9.645, 16.061], [0.214, 0.305, 23.253], [5.466, 7.136, 22.023], [3.725, 6.788, 23.966], [7.052, 1.502, 17.669], [0.221, 9.225, 24.554], [4.137, 6.17, 16.283], [7.222, 0.581, 19.496], [7.215, 9.228, 24.554], [1.017, 4.214, 16.969], [1.984, 4.613, 22.724], [0.226, 6.784, 23.972], [7.238, 8.854, 15.898], [7.24, 5.6, 22.225], [0.226, 3.701, 21.061], [3.624, 8.984, 20.393], [9.335, 4.605, 15.478], [5.474, 9.708, 22.694], [5.347, 2.774, 17.619], [0.162, 9.022, 20.165], [8.025, 0.1, 16.46], [9.037, 7.842, 20.066], [5.474, 2.744, 21.615], [1.971, 8.039, 23.834], [0.856, 7.206, 15.743], [8.372, 4.415, 18.281], [0.244, 1.093, 21.413], [8.978, 7.132, 22.028], [8.969, 9.703, 22.708], [1.932, 7.867, 20.036], [8.78, 7.186, 18.18], [4.509, 4.615, 14.609], [4.112, 9.241, 15.672], [8.354, 3.874, 12.726], [9.077, 7.434, 15.929], [1.979, 1.862, 19.666], [6.144, 10.168, 12.458], [2.422, 7.097, 13.444], [0.758, 2.578, 15.132], [10.289, 3.716, 18.766], [8.818, 10.242, 18.467], [5.344, 6.899, 14.029], [2.051, 0.442, 15.656], [0.57, 9.262, 13.707], [3.59, 2.596, 15.328], [7.743, 3.259, 14.658], [7.395, 9.044, 20.384], [7.213, 5.815, 18.245], [4.154, 7.715, 12.217], [2.021, 8.844, 16.587], [4.176, 0.726, 15.085], [0.35, 1.734, 17.726]]}, "structure_after_r2SCAN": {"cell_angstrom": [10.5, 10.5, 30.0], "elements": "Si O Si O O O O Si Si Si O Si Si O O O O O Si O O O Si Si O O Si O O Si Si O Si O O O O O Si O O Si O O O O O Si Si O O O O Si Si O O O O O O Si Si O O O O Si O Si O O O Hf Hf O Hf Hf O Hf Hf O O O O O O O O O Hf Hf Hf O O O O O O O Hf Hf Hf Hf O O O O Hf O O O Hf O O Hf O O O O O Hf O O O O O Hf O O O O Hf O Hf Hf Hf Hf O O O O O Hf O Dy O O Dy O O O O Dy O O O O O Dy O Ta Dy Dy Ta O", "tags": "1111100100001101100111010101011000010011100001010010110000011100101110112221112112112111112221111212111212121111121222121121221211121111121112211111111111111111111111", "positions_angstrom": [[7.204, 6.66, 10.308], [-0.136, 0.885, 12.593], [1.298, 4.172, 10.857], [3.881, 9.65, 11.255], [7.402, 10.523, 10.374], [4.228, 0.771, 6.393], [3.615, 0.023, 8.747], [10.29, 6.716, 10.483], [8.544, 1.323, 6.508], [1.654, 8.799, 7.013], [7.317, 7.693, 6.49], [6.32, 3.353, 6.545], [10.171, 8.53, 12.58], [6.608, 5.506, 11.236], [10.498, 6.438, 8.934], [8.731, 6.774, 10.753], [7.081, 3.069, 10.504], [3.289, 8.769, 6.844], [4.272, 9.977, 7.362], [6.594, 8.079, 10.908], [0.315, 8.129, 11.132], [10.062, 7.055, 13.386], [1.027, 1.058, 6.224], [5.75, 2.747, 9.634], [3.034, 5.487, 8.41], [5.054, 1.527, 10.522], [7.544, 6.204, 7.132], [6.995, 6.222, 16.024], [8.376, 9.32, 8.373], [4.753, 0.394, 11.674], [7.053, 4.054, 11.812], [3.107, 3.1, 7.519], [0.102, 6.146, 7.354], [7.594, 2.522, 5.96], [7.888, 10.376, 6.093], [0.682, 2.878, 11.552], [9.104, 5.886, 6.825], [1.35, 9.315, 8.554], [0.38, 4.187, 15.218], [9.842, 0.572, 10.156], [0.438, 5.47, 11.262], [2.081, 4.222, 8.054], [1.308, 1.248, 7.83], [0.946, 4.78, 7.047], [2.177, 1.953, 5.446], [1.312, 5.007, 14.159], [8.712, 1.345, 8.153], [7.258, 9.433, 11.56], [7.343, 9.203, 7.093], [6.665, 4.953, 6.552], [4.035, 0.978, 13.056], [1.139, 9.95, 5.966], [5.935, 3.717, 12.979], [3.805, 5.264, 9.863], [8.544, 0.18, 9.277], [5.803, 9.532, 7.485], [6.145, 2.661, 8.023], [0.892, 7.412, 6.704], [7.179, 6.339, 8.711], [5.898, 3.731, 15.705], [1.235, 3.72, 9.312], [0.39, 1.316, 11.157], [2.012, 0.276, 8.941], [4.918, 3.121, 5.708], [2.838, 4.658, 11.101], [10.025, 1.533, 5.864], [1.779, 0.824, 10.443], [1.085, 6.63, 14.018], [4.818, 4.043, 9.672], [3.613, 2.255, 6.219], [4.374, 6.653, 10.313], [8.615, 9.092, 12.418], [1.843, 9.71, 22.317], [8.849, 8.039, 23.448], [0.11, 5.602, 21.839], [0.085, 6.348, 19.887], [8.81, 2.714, 21.313], [5.402, 7.596, 15.528], [8.858, 4.612, 22.345], [2.026, 2.307, 16.693], [5.377, 8.122, 19.746], [7.1, 6.794, 23.575], [5.359, 9.961, 18.752], [7.114, 3.725, 20.838], [5.347, 1.646, 23.022], [5.548, 4.652, 18.247], [7.11, 1.226, 21.089], [3.354, 3.713, 17.581], [3.574, 6.308, 19.885], [5.371, 7.234, 17.922], [3.59, 0.311, 22.854], [7.091, 0.31, 22.866], [5.346, 8.047, 23.441], [3.55, 1.137, 21.025], [2.265, 7.218, 17.848], [5.856, 0.773, 15.234], [3.816, 1.153, 17.184], [3.602, 9.233, 24.158], [8.645, 1.376, 14.872], [8.85, 1.642, 23.038], [0.018, 0.482, 18.969], [0.056, 0.62, 14.5], [3.534, 0.376, 19.095], [3.61, 5.605, 21.838], [1.82, 9.893, 18.284], [1.849, 1.646, 23.02], [7.132, 6.382, 19.833], [1.838, 7.14, 21.641], [3.708, 5.682, 17.878], [3.591, 3.689, 20.835], [8.954, 1.967, 19.402], [5.313, 1.986, 19.316], [1.88, 2.661, 21.195], [5.36, 4.619, 22.335], [9.702, 9.621, 15.762], [0.089, 0.308, 22.865], [5.34, 7.139, 21.635], [3.599, 6.792, 23.578], [6.947, 1.486, 17.38], [0.095, 9.228, 24.166], [4.036, 6.074, 15.954], [7.073, 0.539, 19.169], [7.089, 9.231, 24.166], [1.008, 4.219, 16.756], [1.859, 4.616, 22.336], [0.1, 6.788, 23.584], [7.107, 8.789, 15.604], [7.115, 5.603, 21.837], [0.093, 3.698, 20.677], [3.499, 8.977, 20.052], [9.38, 4.751, 15.277], [5.348, 9.711, 22.306], [5.252, 2.77, 17.315], [0.028, 9.007, 19.807], [7.846, 0.073, 16.134], [8.892, 7.853, 19.677], [5.344, 2.755, 21.246], [1.846, 8.042, 23.446], [0.746, 7.123, 15.548], [8.201, 4.332, 17.875], [0.18, 1.077, 21.014], [8.852, 7.135, 21.64], [8.843, 9.706, 22.32], [1.798, 7.879, 19.652], [8.648, 7.142, 17.819], [4.424, 4.546, 14.302], [4.001, 9.191, 15.387], [8.419, 3.951, 12.617], [8.962, 7.384, 15.577], [1.856, 1.917, 19.174], [6.102, 10.17, 12.419], [2.393, 7.178, 13.32], [0.686, 2.619, 14.91], [10.116, 3.679, 18.41], [8.674, 10.171, 18.175], [5.294, 6.838, 13.77], [1.958, 0.462, 15.466], [0.625, 9.31, 13.609], [3.521, 2.589, 15.158], [7.758, 3.387, 14.545], [7.233, 9.015, 20.057], [7.095, 5.778, 17.877], [4.12, 7.739, 12.077], [1.919, 8.808, 16.205], [4.074, 0.699, 14.911], [0.132, 1.697, 17.344]]}, "notes_on_the_results": {"known_limit": "Where our DFT code holds a lanthanide's 4f shell in the core, it uses pslibrary's PAW files with an added f projector. That projector was set by agreement with VASP, so a repeat in VASP isn't wholly independent. "}, "run_times": ["melt and quench of 2 cells with the learned potential PET-MAD, 64 runs (166 atoms): 2,088 to 6,981 s each on 4 vCPUs (AMD EPYC, Intel Xeon).", "r²SCAN relaxation in our DFT code, 127 runs (166 atoms): 126 to 1,321 s each on 16 vCPUs (AMD EPYC, Intel Xeon).", "HSE06 single point in our DFT code, 4 runs (166 atoms): 553 to 970 s each on 16 vCPUs (AMD EPYC, Intel Xeon)."]}